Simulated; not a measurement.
{"series": "Hyperfine couplings: single H atoms in oxygen vacancies in amorphous In–Ga–Zn oxides in which Zn is 2/3 of the cations", "what_changes": "how much of the rest is Ga, in place of In, and the rate of cooling where the members' names differ in it", "about": "These values are gathered from the members' own records, and the series may have further members that aren't given here. A pair of members is compared in the methods that have both. The methods disagree on it if two put it in opposite orders, each by more than any stated margin, and it's otherwise too close to tell if one is within that margin. Signs are counted likewise. A percentage is null where the mean size is within the margin. Agreement between methods doesn't show that they're right.", "quantities": [{"quantity": "the mean over a film of the standard deviation of the whole ESR pattern at charge 0 (with one electron trapped on metals), in mT", "methods_and_checks": ["Plane-wave PAW DFT in VASP 6.6.1, with the potentials In_d, Ga_d_GW, Zn, O and H, at 450 eV, in a periodic amorphous cell of about 72 metal atoms, made self-consistent at the one k-point (¼, ¼, ¼). Each run begins with a rough one in PBEsol, which in a charged cell gives a BRMIX warning, as it starts from neutral atoms. Every run is a single point at a structure that r²SCAN relaxed in our DFT code, in a cell that a learned potential had quenched. A defect's structure is a minimum from a search about one site. It needn't be the lowest there, nor its charge the stable one. The cell has one defect for about 100 O, and a uniform background cancels any charge. Its O are matched to the perfect film's by the least movement, which also names any vacant site, and a distance from the defect is from the nearest of that site and its H. r²SCAN and LAK are meta-GGAs, and HSE06 is a screened hybrid. A hyperfine coupling, as ESR or ENDOR sees it, is between the cell's one unpaired electron and a nucleus, with the atoms at rest, scalar relativity and no spin–orbit coupling. It has an isotropic (Fermi contact) part and a dipolar one, and its principal values include both. The core's polarisation is included for O, and left out for the metals. The nuclear g-factors are 5.586 for ¹H, −0.758 for ¹⁷O, 1.231 for ¹¹⁵In, 1.344 for ⁶⁹Ga and 0.350 for ⁶⁷Zn, from PySCF's table. An atom's spin is that within its own sphere, so the atoms' spins add up to less than one, and H's small sphere holds only about 37% of a neutral H atom's. The spread is the share of the atoms over which the spin lies, by the participation ratio of their spins' sizes. The pattern's standard deviation is that in field of all the ESR lines together, resolved splittings included, from the couplings of all the cell's In, Ga and H, taken as those isotopes, over all directions, at a g of 2 and in a much greater field. It isn't one line's width, and where one nucleus gives most of it, ESR may see separate lines. In, Ga and Zn count as bonded to O within 2.65, 2.35 and 2.5 Å, and to H within 2.45, 2.2 and 2.25, and H to O within 1.3. Such a form is almost never the stable one, and many sites have none. Of about 2,100, 99% lay over the mean of the two neighbouring charges in HSE06, and a neutral H atom by 1.7 to 3.2 eV. In eight small radicals in r²SCAN, each element's largest principal values were on average within 3% of those of PySCF with all electrons. In another, whose spin lies in a p orbital of O, r²SCAN's isotropic part there was 50% too large, and HSE06's 4%. At a Zn with spin in its d shell, the core's term that is left out can exceed the isotropic coupling. In six defects' cells in r²SCAN, four k-points moved the largest isotropic coupling by at most 3%, though in three the gap closed, so a larger cell, which wasn't tried, might not hold the electron so. LAK's and HSE06's values are at r²SCAN's structure, and would differ at their own. No second code has repeated a film. Against the largest principal values at ten nuclei, of interstitial Zn in ZnSe, H in CaF₂, muonium in MgO and the radicals ZnH, GaO and InO, HSE06's median miss was 5%, with eight within 30%, which passes our bars of 15% and three quarters. r²SCAN's was 5%, and LAK's 6%. But the only Ga and In among them, in GaO and InO, were 46 and 68% too small in HSE06, 30 and 44% in r²SCAN, and 10 and 12% in LAK. We found no measured coupling of a vacancy, or in a film. Sites with no such form, which can be most of them, give no value. Two sites that lead to one form count once, and a quantity is over those that have it in all its methods. The methods share their atoms, so they can agree on a difference that is only the sample's scatter."], "members": [{"member": "In:Ga:Zn = 1:0:2, cooled at 10 K/ps", "note": "Over 9 values, with a standard error of about 61.4. In 6, the form is shallow in r²SCAN, and may ionise in a larger cell. In 3, the form lies over another that a wider search found at its site.", "r²SCAN": 184.2, "LAK": 189.9, "HSE06": 205.1}, {"member": "In:Ga:Zn = 1:1:4, cooled at 10 K/ps", "note": "Over 11 values, with a standard error of about 82.4. In 6, the form is shallow in r²SCAN, and may ionise in a larger cell. In 2, the form is a separate and much higher structure. In 2, the form lies over another that a wider search found at its site.", "r²SCAN": 226.3, "LAK": 239.9, "HSE06": 234.8}, {"member": "In:Ga:Zn = 0:1:2, cooled at 30 K/ps", "note": "Over 24 values, with a standard error of about 9.6. In 10, the form is shallow in r²SCAN, and may ionise in a larger cell. In 10, the form lies over another that a wider search found at its site. In 1, the form relaxes to another structure in HSE06.", "r²SCAN": 60.8, "LAK": 63.7, "HSE06": 63.8}], "agreement": {"margin": 116.5, "all methods": {"on_each_member's_sign": {"agree": 2, "disagree": 0, "too_close_to_tell": 1}, "on_each_pair's_order": {"agree": 2, "disagree": 0, "too_close_to_tell": 1}}, "LAK against r²SCAN": {"on_each_member's_sign": {"agree": 2, "disagree": 0, "too_close_to_tell": 1}, "on_each_pair's_order": {"agree": 2, "disagree": 0, "too_close_to_tell": 1}, "mean_difference": 7.4, "mean_absolute_difference_as_percent_of_the_mean_size": 4.7, "mean_absolute_difference_in_changes_between_members_as_percent_of_their_mean_size": null}, "HSE06 against r²SCAN": {"on_each_member's_sign": {"agree": 2, "disagree": 0, "too_close_to_tell": 1}, "on_each_pair's_order": {"agree": 2, "disagree": 0, "too_close_to_tell": 1}, "mean_difference": 10.8, "mean_absolute_difference_as_percent_of_the_mean_size": 6.9, "mean_absolute_difference_in_changes_between_members_as_percent_of_their_mean_size": null}}}, {"quantity": "the mean over a film of ¹H's isotropic coupling at an H that isn't a hydroxyl's at charge 0 (with one electron trapped on metals), in MHz", "methods_and_checks": ["Plane-wave PAW DFT in VASP 6.6.1, with the potentials In_d, Ga_d_GW, Zn, O and H, at 450 eV, in a periodic amorphous cell of about 72 metal atoms, made self-consistent at the one k-point (¼, ¼, ¼). Each run begins with a rough one in PBEsol, which in a charged cell gives a BRMIX warning, as it starts from neutral atoms. Every run is a single point at a structure that r²SCAN relaxed in our DFT code, in a cell that a learned potential had quenched. A defect's structure is a minimum from a search about one site. It needn't be the lowest there, nor its charge the stable one. The cell has one defect for about 100 O, and a uniform background cancels any charge. Its O are matched to the perfect film's by the least movement, which also names any vacant site, and a distance from the defect is from the nearest of that site and its H. r²SCAN and LAK are meta-GGAs, and HSE06 is a screened hybrid. A hyperfine coupling, as ESR or ENDOR sees it, is between the cell's one unpaired electron and a nucleus, with the atoms at rest, scalar relativity and no spin–orbit coupling. It has an isotropic (Fermi contact) part and a dipolar one, and its principal values include both. The core's polarisation is included for O, and left out for the metals. The nuclear g-factors are 5.586 for ¹H, −0.758 for ¹⁷O, 1.231 for ¹¹⁵In, 1.344 for ⁶⁹Ga and 0.350 for ⁶⁷Zn, from PySCF's table. An atom's spin is that within its own sphere, so the atoms' spins add up to less than one, and H's small sphere holds only about 37% of a neutral H atom's. The spread is the share of the atoms over which the spin lies, by the participation ratio of their spins' sizes. The pattern's standard deviation is that in field of all the ESR lines together, resolved splittings included, from the couplings of all the cell's In, Ga and H, taken as those isotopes, over all directions, at a g of 2 and in a much greater field. It isn't one line's width, and where one nucleus gives most of it, ESR may see separate lines. In, Ga and Zn count as bonded to O within 2.65, 2.35 and 2.5 Å, and to H within 2.45, 2.2 and 2.25, and H to O within 1.3. Such a form is almost never the stable one, and many sites have none. Of about 2,100, 99% lay over the mean of the two neighbouring charges in HSE06, and a neutral H atom by 1.7 to 3.2 eV. In eight small radicals in r²SCAN, each element's largest principal values were on average within 3% of those of PySCF with all electrons. In another, whose spin lies in a p orbital of O, r²SCAN's isotropic part there was 50% too large, and HSE06's 4%. At a Zn with spin in its d shell, the core's term that is left out can exceed the isotropic coupling. In six defects' cells in r²SCAN, four k-points moved the largest isotropic coupling by at most 3%, though in three the gap closed, so a larger cell, which wasn't tried, might not hold the electron so. LAK's and HSE06's values are at r²SCAN's structure, and would differ at their own. No second code has repeated a film. Against the largest principal values at ten nuclei, of interstitial Zn in ZnSe, H in CaF₂, muonium in MgO and the radicals ZnH, GaO and InO, HSE06's median miss was 5%, with eight within 30%, which passes our bars of 15% and three quarters. r²SCAN's was 5%, and LAK's 6%. But the only Ga and In among them, in GaO and InO, were 46 and 68% too small in HSE06, 30 and 44% in r²SCAN, and 10 and 12% in LAK. We found no measured coupling of a vacancy, or in a film. Sites with no such form, which can be most of them, give no value. Two sites that lead to one form count once, and a quantity is over those that have it in all its methods. The methods share their atoms, so they can agree on a difference that is only the sample's scatter."], "members": [{"member": "In:Ga:Zn = 1:0:2, cooled at 10 K/ps", "note": "Over 9 values, with a standard error of about 11. In 6, the form is shallow in r²SCAN, and may ionise in a larger cell. In 3, the form lies over another that a wider search found at its site.", "r²SCAN": 34.0, "LAK": 29.0, "HSE06": 26.0}, {"member": "In:Ga:Zn = 1:1:4, cooled at 10 K/ps", "note": "Over 11 values, with a standard error of about 15. In 6, the form is shallow in r²SCAN, and may ionise in a larger cell. In 2, the form is a separate and much higher structure. In 2, the form lies over another that a wider search found at its site.", "r²SCAN": 77.0, "LAK": 73.0, "HSE06": 69.0}, {"member": "In:Ga:Zn = 0:1:2, cooled at 30 K/ps", "note": "Over 24 values, with a standard error of about 14. In 10, the form is shallow in r²SCAN, and may ionise in a larger cell. In 10, the form lies over another that a wider search found at its site. In 1, the form relaxes to another structure in HSE06.", "r²SCAN": 59.0, "LAK": 56.0, "HSE06": 53.0}], "agreement": {"margin": 22.0, "all methods": {"on_each_member's_sign": {"agree": 3, "disagree": 0}, "on_each_pair's_order": {"agree": 2, "disagree": 0, "too_close_to_tell": 1}}, "LAK against r²SCAN": {"on_each_member's_sign": {"agree": 3, "disagree": 0}, "on_each_pair's_order": {"agree": 2, "disagree": 0, "too_close_to_tell": 1}, "mean_difference": -4.0, "mean_absolute_difference_as_percent_of_the_mean_size": 7.1, "mean_absolute_difference_in_changes_between_members_as_percent_of_their_mean_size": 4.7}, "HSE06 against r²SCAN": {"on_each_member's_sign": {"agree": 3, "disagree": 0}, "on_each_pair's_order": {"agree": 2, "disagree": 0, "too_close_to_tell": 1}, "mean_difference": -7.33, "mean_absolute_difference_as_percent_of_the_mean_size": 12.9, "mean_absolute_difference_in_changes_between_members_as_percent_of_their_mean_size": 4.7}}}, {"quantity": "the mean over a film of ¹¹⁵In's isotropic coupling at the metal with the most spin at charge 0 (with one electron trapped on metals), in MHz", "methods_and_checks": ["Plane-wave PAW DFT in VASP 6.6.1, with the potentials In_d, Ga_d_GW, Zn, O and H, at 450 eV, in a periodic amorphous cell of about 72 metal atoms, made self-consistent at the one k-point (¼, ¼, ¼). Each run begins with a rough one in PBEsol, which in a charged cell gives a BRMIX warning, as it starts from neutral atoms. Every run is a single point at a structure that r²SCAN relaxed in our DFT code, in a cell that a learned potential had quenched. A defect's structure is a minimum from a search about one site. It needn't be the lowest there, nor its charge the stable one. The cell has one defect for about 100 O, and a uniform background cancels any charge. Its O are matched to the perfect film's by the least movement, which also names any vacant site, and a distance from the defect is from the nearest of that site and its H. r²SCAN and LAK are meta-GGAs, and HSE06 is a screened hybrid. A hyperfine coupling, as ESR or ENDOR sees it, is between the cell's one unpaired electron and a nucleus, with the atoms at rest, scalar relativity and no spin–orbit coupling. It has an isotropic (Fermi contact) part and a dipolar one, and its principal values include both. The core's polarisation is included for O, and left out for the metals. The nuclear g-factors are 5.586 for ¹H, −0.758 for ¹⁷O, 1.231 for ¹¹⁵In, 1.344 for ⁶⁹Ga and 0.350 for ⁶⁷Zn, from PySCF's table. An atom's spin is that within its own sphere, so the atoms' spins add up to less than one, and H's small sphere holds only about 37% of a neutral H atom's. The spread is the share of the atoms over which the spin lies, by the participation ratio of their spins' sizes. The pattern's standard deviation is that in field of all the ESR lines together, resolved splittings included, from the couplings of all the cell's In, Ga and H, taken as those isotopes, over all directions, at a g of 2 and in a much greater field. It isn't one line's width, and where one nucleus gives most of it, ESR may see separate lines. In, Ga and Zn count as bonded to O within 2.65, 2.35 and 2.5 Å, and to H within 2.45, 2.2 and 2.25, and H to O within 1.3. Such a form is almost never the stable one, and many sites have none. Of about 2,100, 99% lay over the mean of the two neighbouring charges in HSE06, and a neutral H atom by 1.7 to 3.2 eV. In eight small radicals in r²SCAN, each element's largest principal values were on average within 3% of those of PySCF with all electrons. In another, whose spin lies in a p orbital of O, r²SCAN's isotropic part there was 50% too large, and HSE06's 4%. At a Zn with spin in its d shell, the core's term that is left out can exceed the isotropic coupling. In six defects' cells in r²SCAN, four k-points moved the largest isotropic coupling by at most 3%, though in three the gap closed, so a larger cell, which wasn't tried, might not hold the electron so. LAK's and HSE06's values are at r²SCAN's structure, and would differ at their own. No second code has repeated a film. Against the largest principal values at ten nuclei, of interstitial Zn in ZnSe, H in CaF₂, muonium in MgO and the radicals ZnH, GaO and InO, HSE06's median miss was 5%, with eight within 30%, which passes our bars of 15% and three quarters. r²SCAN's was 5%, and LAK's 6%. But the only Ga and In among them, in GaO and InO, were 46 and 68% too small in HSE06, 30 and 44% in r²SCAN, and 10 and 12% in LAK. We found no measured coupling of a vacancy, or in a film. Sites with no such form, which can be most of them, give no value. Two sites that lead to one form count once, and a quantity is over those that have it in all its methods. The methods share their atoms, so they can agree on a difference that is only the sample's scatter."], "members": [{"member": "In:Ga:Zn = 1:0:2, cooled at 10 K/ps", "note": "Over 6 values, with a standard error of about 627. In 3, the form is shallow in r²SCAN, and may ionise in a larger cell. In 2, the form lies over another that a wider search found at its site."}, {"member": "In:Ga:Zn = 1:1:4, cooled at 10 K/ps", "note": "Over 4 values, with a standard error of about 1070. In 2, the form is shallow in r²SCAN, and may ionise in a larger cell. In 1, the form is a separate and much higher structure."}]}, {"quantity": "the mean over a film of ⁶⁹Ga's isotropic coupling at the metal with the most spin at charge 0 (with one electron trapped on metals), in MHz", "methods_and_checks": ["Plane-wave PAW DFT in VASP 6.6.1, with the potentials In_d, Ga_d_GW, Zn, O and H, at 450 eV, in a periodic amorphous cell of about 72 metal atoms, made self-consistent at the one k-point (¼, ¼, ¼). Each run begins with a rough one in PBEsol, which in a charged cell gives a BRMIX warning, as it starts from neutral atoms. Every run is a single point at a structure that r²SCAN relaxed in our DFT code, in a cell that a learned potential had quenched. A defect's structure is a minimum from a search about one site. It needn't be the lowest there, nor its charge the stable one. The cell has one defect for about 100 O, and a uniform background cancels any charge. Its O are matched to the perfect film's by the least movement, which also names any vacant site, and a distance from the defect is from the nearest of that site and its H. r²SCAN and LAK are meta-GGAs, and HSE06 is a screened hybrid. A hyperfine coupling, as ESR or ENDOR sees it, is between the cell's one unpaired electron and a nucleus, with the atoms at rest, scalar relativity and no spin–orbit coupling. It has an isotropic (Fermi contact) part and a dipolar one, and its principal values include both. The core's polarisation is included for O, and left out for the metals. The nuclear g-factors are 5.586 for ¹H, −0.758 for ¹⁷O, 1.231 for ¹¹⁵In, 1.344 for ⁶⁹Ga and 0.350 for ⁶⁷Zn, from PySCF's table. An atom's spin is that within its own sphere, so the atoms' spins add up to less than one, and H's small sphere holds only about 37% of a neutral H atom's. The spread is the share of the atoms over which the spin lies, by the participation ratio of their spins' sizes. The pattern's standard deviation is that in field of all the ESR lines together, resolved splittings included, from the couplings of all the cell's In, Ga and H, taken as those isotopes, over all directions, at a g of 2 and in a much greater field. It isn't one line's width, and where one nucleus gives most of it, ESR may see separate lines. In, Ga and Zn count as bonded to O within 2.65, 2.35 and 2.5 Å, and to H within 2.45, 2.2 and 2.25, and H to O within 1.3. Such a form is almost never the stable one, and many sites have none. Of about 2,100, 99% lay over the mean of the two neighbouring charges in HSE06, and a neutral H atom by 1.7 to 3.2 eV. In eight small radicals in r²SCAN, each element's largest principal values were on average within 3% of those of PySCF with all electrons. In another, whose spin lies in a p orbital of O, r²SCAN's isotropic part there was 50% too large, and HSE06's 4%. At a Zn with spin in its d shell, the core's term that is left out can exceed the isotropic coupling. In six defects' cells in r²SCAN, four k-points moved the largest isotropic coupling by at most 3%, though in three the gap closed, so a larger cell, which wasn't tried, might not hold the electron so. LAK's and HSE06's values are at r²SCAN's structure, and would differ at their own. No second code has repeated a film. Against the largest principal values at ten nuclei, of interstitial Zn in ZnSe, H in CaF₂, muonium in MgO and the radicals ZnH, GaO and InO, HSE06's median miss was 5%, with eight within 30%, which passes our bars of 15% and three quarters. r²SCAN's was 5%, and LAK's 6%. But the only Ga and In among them, in GaO and InO, were 46 and 68% too small in HSE06, 30 and 44% in r²SCAN, and 10 and 12% in LAK. We found no measured coupling of a vacancy, or in a film. Sites with no such form, which can be most of them, give no value. Two sites that lead to one form count once, and a quantity is over those that have it in all its methods. The methods share their atoms, so they can agree on a difference that is only the sample's scatter."], "members": [{"member": "In:Ga:Zn = 1:1:4, cooled at 10 K/ps", "note": "Over 5 values, with a standard error of about 272. In 1, the form is a separate and much higher structure. In 2, the form lies over another that a wider search found at its site. In 2, the form is shallow in r²SCAN, and may ionise in a larger cell.", "r²SCAN": 1790.0, "LAK": 1894.0, "HSE06": 1879.0}, {"member": "In:Ga:Zn = 0:1:2, cooled at 30 K/ps", "note": "Over 16 values, with a standard error of about 167. In 9, the form is shallow in r²SCAN, and may ionise in a larger cell. In 7, the form lies over another that a wider search found at its site.", "r²SCAN": 2201.0, "LAK": 2315.0, "HSE06": 2318.0}], "agreement": {"margin": 385.0, "all methods": {"on_each_member's_sign": {"agree": 2, "disagree": 0}, "on_each_pair's_order": {"agree": 1, "disagree": 0}}, "LAK against r²SCAN": {"on_each_member's_sign": {"agree": 2, "disagree": 0}, "on_each_pair's_order": {"agree": 1, "disagree": 0}, "mean_difference": 109.0, "mean_absolute_difference_as_percent_of_the_mean_size": 5.5, "mean_absolute_difference_in_changes_between_members_as_percent_of_their_mean_size": 2.4}, "HSE06 against r²SCAN": {"on_each_member's_sign": {"agree": 2, "disagree": 0}, "on_each_pair's_order": {"agree": 1, "disagree": 0}, "mean_difference": 103.0, "mean_absolute_difference_as_percent_of_the_mean_size": 5.2, "mean_absolute_difference_in_changes_between_members_as_percent_of_their_mean_size": 6.8}}}]}